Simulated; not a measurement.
{"formula": "Sc4NiRh2", "space_group": "R-3m", "property": "Bader charges", "method": {"name": "r²SCAN, with Bader's analysis of the density", "program": "our DFT code", "known_error": "In our tests on over 100 crystals, our DFT code's and VASP's mean charges of an element differed by 0.01 e in the median, and by about 0.3 e at most, in perchlorates, where our DFT code's match a calculation with all the electrons."}, "notes": ["A Bader charge is not an oxidation state: in a salt it's usually smaller, and in an alloy it also counts how the atoms share the space.", "Our own script averages the atoms' charges, and gives any maximum of the density on a bond between two like atoms of a non-metal or metalloid to those atoms.", "Electrons between the atoms, as in an electride, count as an atom's unless the density has a maximum there."], "structure": {"cell": {"a": 4.485, "c": 22.04}, "sites": [["Sc", "6c", 0, 0, 0.1258], ["Sc", "6c", 0, 0, 0.3769], ["Ni", "3a", 0, 0, 0], ["Rh", "6c", 0, 0, 0.2529]], "relaxed_in": "r²SCAN", "starting_structure": "a calculated one from the Alexandria database"}, "values": {"mean_charges_e": {"Sc": 1.47, "Ni": -1.19, "Rh": -2.35}, "mean_basin_volumes_Å3": {"Sc": 11.8, "Ni": 18.8, "Rh": 31.1}}, "ground_state": {"method": "r²SCAN", "program": "our DFT code", "energy_above_hull_meV_per_atom": 30, "magnetic_order": "none"}, "run_times": {"this_property": ["Our DFT code, r²SCAN single point with Bader charges (7 atoms, 864 k-points): 23 s on 4 vCPUs (AMD EPYC)."]}}